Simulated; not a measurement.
{"formula": "CsInNpBr6", "space_group": "P312", "property": "magnetic ground state among collinear orders", "method": {"name": "r²SCAN+rVV10", "program": "dft", "known_error": "On compounds of Ce, Yb and the actinides in our tests, it told rightly whether a magnet has a net moment or is an antiferromagnet in 29 of 41, and gave moments to 30 of 43 that have no magnetic order."}, "notes": ["The moments are spins alone, and a site's is that within a sphere whose radius is about 0.4 of its atom's shortest bond.", "The values with spin–orbit coupling rest on a further run, with no atom moved and the spins started along c. All the others leave it out. A small change in an actinide's spin doesn't show that the coupling matters little.", "A partly filled 5f shell has several states in r²SCAN, and a calculation can end in one that is up to 0.1 eV per atom above the lowest, with another gap and another ranking of the magnetic orders.", "The moments on neptunium are the spins alone, without the orbital moment, which opposes the spin and is usually as large or larger. The real moments on neptunium, and their order, may be quite different, or they may vanish.", "r²SCAN puts the filled 5f levels of neptunium too high and the empty ones too low, so the real gap may be much wider than r²SCAN's, as it was by 1.5 to 2 eV in our tests of three dioxides."], "caution": "Some of these results are doubtful; see the notes after them.", "structure": {"cell": {"a": 8.048, "c": 6.816}, "sites": [["Cs", "1a", 0, 0, 0], ["In", "1d", "1/3", "2/3", 0.5], ["Np", "1f", "2/3", "1/3", 0.5], ["Br", "6l", 0.3984, 0.0395, 0.7336]], "relaxed_in": "r²SCAN+rVV10", "starting_structure": "a calculated one from the Alexandria database"}, "values": {"magnetic_order": "antiferromagnetic", "kind_of_order_is_decided_in_this_method": false, "net_moment_μB_per_formula_unit": 0.0, "site_moments_μB": {"Np": [3.01, -3.01]}, "with_spin_orbit": {"sizes_of_spin_moments_μB": {"Np": 2.86}}, "without_it_on_the_same_k_points": {"sizes_of_spin_moments_μB": {"Np": 3.01}}, "list_of_orders": [{"order": "the ground state's order (spins opposed in all of the Np–Np pairs at 6.82 Å and 2/3 at 8.05 Å)", "energy_meV_per_magnetic_atom": -0.3}, {"order": "spins opposed in none of the Np–Np pairs at 6.82 Å and 2/3 at 8.05 Å", "energy_meV_per_magnetic_atom": -0.3}, {"order": "spins opposed in all of the Np–Np pairs at 6.82 Å and none at 8.05 Å", "energy_meV_per_magnetic_atom": -0.1}, {"order": "parallel spins", "energy_meV_per_magnetic_atom": 0}]}, "ground_state": {"method": "r²SCAN+rVV10", "program": "dft", "energy_above_hull_meV_per_atom": 138}, "notes_on_the_results": {"notes": ["By their coarse meshes of k-points, the list's energies can be several meV off.", "The lowest orders that were compared lie within 1 meV per magnetic atom of each other, so in this method the crystal would order only below about 10 K, if at all, unless other pairs of spins couple more strongly.", "The magnetic order is undecided, since the lowest states are too close to rank with confidence. One of them has a net moment of 3.0 μB per formula unit, and the values are for another. Spins are opposed in all of the Np–Np pairs at 6.82 Å and in 2/3 at 8.05 Å. The spins form alternating (101) layers, 4.9 Å apart. With its spins parallel, the net moment is 3.00 μB per formula unit, which counts the spin outside the spheres too.", "This is the lowest state found from eight collinear starts. The list's distances and energies, per Np, are from rougher runs with fewer k-points, on the structure relaxed from parallel spins. With the full k-points, and relaxed only where that promised a gain, this state lies 0.4 meV per Np below parallel spins. Relaxing this order promised next to no gain, so its structure is the one to which the parallel start relaxed. The gap depends on the order: in r²SCAN+rVV10 and on the same k-points, another state, with a net moment of 3.0 μB per formula unit, has a gap that is 0.11 eV narrower."]}}